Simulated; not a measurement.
{"formula": "CaAu6Bi2", "space_group": "P3m1", "property": "relaxed structure and formation energy", "method": {"name": "r²SCAN", "program": "our DFT code", "known_error": "On compounds other than oxides and halides in our tests, it missed measured formation enthalpies by 0.06 eV per atom and volumes by 1.6% on average. Its competing phases and elements may have used any of our builds. Put on one zero, their energies agreed within 0.13 meV per atom in nine of ten, but about one magnetic run in fifty ended in another state."}, "notes": ["A learned potential took the relaxation's first steps, and DFT finished it. No distortion of lower symmetry was looked for, except any that an order of spins or orbitals brings, so the crystal may be unstable against one.", "The hull is built from a list of measured and predicted phases of these elements, in the same method. Most of those were relaxed by a learned potential and then loosely by DFT, which in a few left the potential's cell as it was.", "In our tests the cohesive energies of 22 transition metals missed by 0.4 eV per atom on average, and a compound carries its elements' errors in proportion.", "The states at the Fermi level are averaged over about 0.1 eV.", "A label such as Ca1 counts that element's sites, in the structure's order.", "The formation energy is relative to fcc Ca, fcc Au and rhombohedral Bi.", "Our list of phases has no other structure of this formula, so none was compared."], "structure": {"cell": {"a": 5.653, "c": 13.922}, "sites": [["Ca", "1a", 0, 0, 0], ["Ca", "1b", "1/3", "2/3", 0.3296], ["Au", "1a", 0, 0, 0.3724], ["Au", "1b", "1/3", "2/3", 0.7087], ["Au", "1c", "2/3", "1/3", 0.0416], ["Au", "3d", 0.1678, 0.8322, 0.5381], ["Au", "3d", 0.5, 0.5, 0.8766], ["Au", "3d", 0.8333, 0.1667, 0.2088], ["Bi", "1a", 0, 0, 0.7428], ["Bi", "1b", "1/3", "2/3", 0.0831], ["Bi", "1c", "2/3", "1/3", 0.4266], ["Bi", "1c", "2/3", "1/3", 0.6692]], "relaxed_in": "r²SCAN", "before_relaxation": {"source": "a calculated one from the Materials Project", "space_group": "P3m1", "cell": {"a": 5.657, "c": 13.928}, "sites": [["Ca", "1a", 0, 0, 0], ["Ca", "1b", "1/3", "2/3", 0.3292], ["Au", "1a", 0, 0, 0.3723], ["Au", "1b", "1/3", "2/3", 0.7083], ["Au", "1c", "2/3", "1/3", 0.041], ["Au", "3d", 0.1678, 0.8322, 0.5381], ["Au", "3d", 0.5002, 0.4998, 0.8755], ["Au", "3d", 0.8333, 0.1667, 0.2084], ["Bi", "1a", 0, 0, 0.741], ["Bi", "1b", "1/3", "2/3", 0.0819], ["Bi", "1c", "2/3", "1/3", 0.4272], ["Bi", "1c", "2/3", "1/3", 0.669]]}}, "values": {"formation_energy_eV_per_atom": -0.275, "energy_above_hull_meV_per_atom": 28, "cohesive_energy_eV_per_atom": 3.29, "band_gap_eV": 0.0, "states_at_fermi_level_per_eV_per_atom": 0.29, "unenhanced_sommerfeld_coefficient_mJ_per_K2_per_mol_of_atoms": 0.69, "density_g_per_cm3": 14.14, "volume_Å3_per_atom": 21.4, "magnetic_order": "none", "formation_energy_with_spin_orbit_eV_per_atom": -0.258, "band_gap_with_spin_orbit_eV": 0.0, "states_at_fermi_level_with_spin_orbit_per_eV_per_atom": 0.33, "dimensions_of_bonding": 3, "is_polar": true, "nearest_neighbours_Å": {"Au–Au": 2.8, "Au–Bi": 3.22, "Ca–Au": 3.29}, "neighbours": {"Ca1 and Ca2": "12 Au at 3.29 to 3.33 Å and 4 Bi at 3.43 to 3.58 Å", "Au1, Au3 and Au6": "6 Au at 2.80 to 2.84 Å, 3 Ca at 3.29 to 3.33 Å and 3 Bi at 3.31 to 3.44 Å [icosahedron]", "Au2": "6 Au (3 at 2.85 and 3 at 2.88 Å) and 6 Bi (3 at 3.30 and 3 at 3.31 Å) [icosahedron]", "Au4": "6 Au at 2.81 to 2.88 Å, 5 Bi (2 at 3.22, 1 at 3.29 and 2 at 3.36 Å) and 1 Ca at 3.32 Å [icosahedron]", "Au5": "6 Au (1 at 2.82, 4 at 2.83 and 1 at 2.85 Å), 4 Bi (1 at 3.31, 1 at 3.32 and 2 at 3.38 Å) and 2 Ca at 3.31 Å [icosahedron]", "Bi1": "12 Au (3 at 3.29, 3 at 3.30 and 6 at 3.38 Å), 3 Bi at 3.42 Å and 1 Ca at 3.58 Å", "Bi2": "12 Au (6 at 3.31 and 6 at 3.32 Å) and 4 Ca (1 at 3.43 and 3 at 3.46 Å)", "Bi3": "12 Au (6 at 3.22, 3 at 3.35 and 3 at 3.44 Å), 1 Bi at 3.38 Å and 3 Ca at 3.53 Å", "Bi4": "12 Au (3 at 3.31, 3 at 3.32 and 6 at 3.36 Å) and 4 Bi (1 at 3.38 and 3 at 3.42 Å)"}, "lowest_mixture_of_other_formulas": [{"formula": "CaAu6", "space_group": "C2/c", "share_of_atoms": 0.778, "formation_energy_eV_per_atom": -0.388, "structure_is_from": "OQMD"}, {"formula": "Bi", "share_of_atoms": 0.222}], "energy_above_that_mixture_meV_per_atom": 28}, "notes_on_the_results": {"notes": ["The values with spin–orbit coupling rest on a further run, with no atom moved. All the others leave it out. In our tests on six compounds, our DFT code and VASP differed by 0.01 eV per atom on average in the coupling's effect on the formation energy. The coupling's change in the states at the Fermi level is only rough, above all near a band's edge, since its tetrahedra aren't corrected for the bands' curvature.", "No lower state came from starting with parallel or opposed spins.", "It has no gap, as the valence and conduction bands overlap, by at least 0.55 eV.", "With spin–orbit coupling it has no gap, as the valence and conduction bands overlap by at least 0.43 eV. Without it there is none, as they overlap by at least 0.55 eV. The two overlaps come from different k-points, so a change in them needn't all be the coupling's."]}, "run_times": {"relaxation_and_ground_state": ["Our DFT code, r²SCAN single point, 4 runs (18 atoms): from 39 s (36 k-points, spin-polarised) to 2.4 min (144 k-points, spin-polarised, light settings) on 4 vCPUs, summing to 5.6 min.", "Our DFT code, r²SCAN single point, 8 runs (light settings): from 14 s (18 atoms, 196 k-points) to 2.6 min (36 atoms, 96 k-points, spin-polarised) on 16 vCPUs (AMD EPYC), summing to 7.2 min.", "Our DFT code, r²SCAN single point (36 atoms, 98 k-points, spin-polarised, light settings): 4 s on one H100 GPU.", "Our DFT code, r²SCAN relaxation (18 atoms, 144 k-points, 6 steps): 21 s on 16 vCPUs (AMD EPYC).", "Our DFT code, r²SCAN single point with band energies (18 atoms, 144 k-points, bands at 69 k-points): 41 s on 16 vCPUs (AMD EPYC).", "Our DFT code, r²SCAN single point with band energies, 2 runs (18 atoms, 144 k-points): 36 s (bands at 11 k-points) and 8.4 min (bands at 205 k-points) on 4 vCPUs.", "Our DFT code, r²SCAN single point with density of states (18 atoms, 75 k-points, 600-point k-mesh for the density of states): 3.6 min on 4 vCPUs (AMD EPYC 7R43).", "Our DFT code, r²SCAN+SOC single point with density of states (18 atoms, 75 k-points, 600-point k-mesh for the density of states): 2.5 min on 16 vCPUs (AMD EPYC).", "Our DFT code, r²SCAN+SOC single point with band energies (18 atoms, 75 k-points, bands at 10 k-points): 4.5 min on 4 vCPUs (Intel Xeon Platinum 8175M).", "Together these used 4.4 vCPU-hours and 4 s of an H100."]}}